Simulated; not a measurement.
{"formula": "Cu2ZnSiS4", "space_group": "I-42m", "property": "point defect", "of": {"defect": "Fe on Zn's site"}, "method": {"name": "r²SCAN supercell at one k-point, searched from several starting structures in PBEsol, corrected for its size, and set against HSE06's band edges", "program": "VASP 6.6.1, with our DFT code for the band edges and the permittivity, and pydefect 0.10.1 for the correction", "known_error": "Twenty-nine levels of Ti to Cu, nearly all in tetrahedral semiconductors, were 0.2 eV from measured ones on average, but both in gaps of over 3.5 eV were 0.8 too high; formation energies were 0.5 eV off for Schottky and Frenkel pairs, nearly all in halides, and a like calculation of neutral oxygen vacancies was 0.8 eV off."}, "notes": ["Charges from +4 to −2 were calculated, in a supercell of 48 atoms whose images lie 9.8 Å apart. There, at one mean-value k-point, away from Γ, VASP relaxed 34 defect structures with PBEsol, and then, with r²SCAN, the best at each charge that the defect held. A relaxation stops, often at its first step in the second functional, once it is predicted to gain under 4 meV more in the first or 8 meV in the second, and that gain is counted. One that runs out of steps may have up to 50 meV left. The size correction (after Kumagai and Oba) uses a static permittivity of 8.4 to 9.4 by axis.", "The remaining notes are on the crystal's structure and ground state.", "r²SCAN puts Cu's and Ag's filled d levels too high, so such a compound's gap is typically 0.6 to 1.1 eV too narrow, and can close."], "caution": "Some of these results are doubtful; see the notes after them.", "structure": {"cell": {"a": 5.225, "c": 10.486}, "sites": [["Cu", "4d", 0, 0.5, 0.25], ["Zn", "2a", 0, 0, 0], ["Si", "2b", 0, 0, 0.5], ["S", "8i", 0.2333, 0.2333, 0.3772]], "relaxed_in": "r²SCAN", "starting_structure": "a calculated one from the Alexandria database"}, "values": {"host_band_gap_eV": 2.54, "stable_charges": [1, 0, -1], "further_charges_may_be_stable": true, "transition_levels": [{"charges": "+1/0", "above_valence_band_eV": 0.29, "below_conduction_band_eV": 2.25}, {"charges": "0/-1", "above_valence_band_eV": 2.04, "below_conduction_band_eV": 0.51}], "formation_energy_with_fermi_level_at_valence_band_top_eV": {"+1": -0.37, "0": -0.08, "-1": 1.96}, "formation_energy_with_fermi_level_in_mid_gap_eV": -0.08, "growth_for_these_energies": {"favours_the_defect": "most", "chemical_potentials_from_elements_at_0_K_eV": {"Fe": -0.38, "Zn": -1.21}, "in_equilibrium_with": ["solid Cu₂FeSiS₄ from the Materials Project"]}, "unpaired_electrons": {"+1": 5, "0": 4, "-1": 3}, "capture_of_a_carrier": {"charge_before": -1, "captures": "hole", "zero_phonon_line_eV": 2.04, "relaxation_energy_eV": 0.11, "mean_phonon_energy_meV": null, "huang_rhys_factor": null, "classical_barrier_to_nonradiative_capture_eV": null, "emission_peak_if_radiative_eV": 1.92, "emission_width_at_300_K_eV": 0.18}}, "ground_state": {"method": "r²SCAN", "program": "our DFT code", "energy_above_hull_meV_per_atom": 0, "magnetic_order": "none"}, "notes_on_the_results": {"notes": ["Aligned by the mean electrostatic potential, HSE06's valence-band top lies 0.73 eV below r²SCAN's, and its conduction-band bottom 0.15 eV above r²SCAN's, whose gap is 1.67 eV with the supercell's settings. Unless it is said below, a deep level stays put while those edges move, so its depth changes by that edge's shift.", "At a charge of 0, with four unpaired electrons and 90% of the atoms' spin on one Fe, it has 4 S at 2.35 Å, where Zn had 4 S at 2.35 Å. At a charge of −1, with three unpaired electrons and 97% of the atoms' spin on one Fe, it has 4 S at 2.33 Å, where Zn had 4 S at 2.35 Å. At a charge of +1, with five unpaired electrons and 78% of the atoms' spin on one Fe, it has 4 S at 2.33 Å, where Zn had 4 S at 2.35 Å.", "At a charge of −1 the defect can capture a hole from the valence-band top, which frees 2.04 eV. The atoms then move, by 0.7 amu^½ Å in mass-weighted distance, and give 0.11 eV to phonons, so the emission peaks at 1.92 eV. Of that relaxation, 0.08 eV is the correction for the cell's size, mostly for the ions' polarisation beyond it. The motion and its forces are only those within the cell. They relax too little within the cell for the phonons' energy to be told from noise, but by a classical estimate the band is 0.18 eV wide at half its height at 300 K. As it came, that energy is 46 meV, for a Huang–Rhys factor of 2.5, which is only for information. The two states' parabolas cross 8.1 eV up, which is the classical barrier to capture without light. Any error in HSE06's gap passes into these energies. This isn't the light of a transition within Fe's own d or f shells, which wasn't calculated. With so little relaxation the barrier can't be told from noise either. In our tests in GaN, this method's emission peaks were 0.15 to 0.9 eV too low.", "Where Fe has a partly filled d or f shell, its levels are less sure, since r²SCAN misplaces such a shell. At a charge of +2 a state with four unpaired electrons lay lowest in PBEsol, but had some of its charge in a band. So the one that was kept, with no unpaired electrons, may be an excited state, and that charge more stable than it seems.", "With the Fermi level at the valence-band top, the formation energy is 3.48 eV at a charge of +4, 1.05 eV at +2 and 5.54 eV at −2. By these runs those charges are never stable, and in a larger cell the defect may not keep them.", "With the Fermi level less than 0.37 eV above the valence-band top, or less than 0.58 eV below the conduction-band bottom, its energy is below zero, so it would form until it had pushed the Fermi level back. When neutral it costs about nothing, so it mixes freely with the host.", "The level (+1/0) lies inside r²SCAN's own valence band, and would leave the gap if it moved with that edge to HSE06's. An electron that might trap itself beside it wasn't sought. Only the nearest neighbours are listed, so longer bonds may be left out. HSE06 often makes so wide a gap too narrow, by a few tenths of an eV or, in the widest, by over 2 eV, so levels may lie further from one edge or both than is given, and one just inside the true gap may be missed. The edges' error also passes into the formation energies of charged states, and of those with a shallow or localised carrier.", "Another form of this crystal is 4 meV per atom lower, so this one may be unstable to a distortion that this supercell can't hold."]}, "run_times": {"this_property": ["Our DFT code, r²SCAN single point (8 atoms, 75 k-points): 6 s on 4 vCPUs (AMD EPYC).", "Our DFT code, HSE06 single point with band energies (8 atoms, 75 k-points, bands at 3 k-points): 46 s on 16 vCPUs (AMD EPYC).", "Our DFT code, r²SCAN single point with band energies (8 atoms, 147 k-points, bands at 4 k-points): 6 s on 4 vCPUs (AMD EPYC).", "Our DFT code, r²SCAN DFPT Γ-point phonons, permittivity and Born charges with their ground state (8 atoms, 5×5×5 k-mesh, further k-points of its own for the field's response): 24 s on 16 vCPUs (AMD EPYC).", "pydefect, finite-size charge corrections, 37 runs: 2 to 3 s each on 4 vCPUs, summing to 78 s.", "Its runs, timed or not, include those on the perfect crystal, and any on an element, but not those behind its hull of competing phases."]}}